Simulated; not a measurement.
{"formula": "Y7Zn", "space_group": "P4/mmm", "property": "phonon-limited electrical resistivity", "method": {"name": "An attempt at harmonic phonons and their coupling to each spin's electrons by linear response in PBEsol, without spin–orbit coupling", "program": "dft", "known_error": "It leaves out magnons and disorder of the spins, and in our tests it gave 0.24 to 0.79 times the measured resistivities of seven magnets that are ordered at 300 K, and Fe's current a polarisation of 21%, against 77% measured in a film (arXiv:2412.20531)."}, "notes": ["It's in PBEsol since we don't run r²SCAN's linear response on magnets."], "caution": "The crystal's structure or ground state is in some doubt; see the notes after the results.", "values": {"resistivity_300K_microohm_cm": null}, "structure": {"cell": {"a": 3.604, "c": 18.958}, "sites": [["Y", "1a", 0, 0, 0], ["Y", "2g", 0, 0, 0.2699], ["Y", "2h", 0.5, 0.5, 0.1362], ["Y", "2h", 0.5, 0.5, 0.4075], ["Zn", "1b", 0, 0, 0.5]], "relaxed_in": "r²SCAN", "starting_structure": "a calculated one from the Alexandria database"}, "ground_state": {"method": "r²SCAN", "program": "dft", "energy_above_hull_meV_per_atom": 41, "magnetic_order": "antiferromagnetic"}, "notes_on_the_results": {"notes": ["No value is given. PBEsol loses its moments, so the response would be of another state than the ground state's. Either state may be the real one.", "The remaining notes are on the crystal's structure and ground state.", "DFT often gives a metal weak moments that the real one lacks, so this one's may not be real.", "In its magnetic order, a distortion shifts atoms by up to 0.02 Å, which is averaged out in the structure that is given."]}, "run_times": {"this_property": ["PBEsol single point, 2 runs (16 atoms): 22 s (20 k-points, spin-polarised) and 33 s (200 k-points) on 4 vCPUs (Intel Xeon).", "PBEsol single point (16 atoms, 200 k-points, spin-polarised): 31 s on 16 vCPUs (Intel Xeon).", "PBEsol relaxation (16 atoms, 100 k-points, 7 steps): 14 s on 16 vCPUs (AMD EPYC).", "Together these used 16 vCPU-minutes."]}}